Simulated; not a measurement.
{"formula": "TiPdPt6", "space_group": "P4/mmm", "property": "optical response and colour of a metal", "method": {"name": "r²SCAN", "program": "dft", "known_error": "In our tests on 21 metals, its reflectance near 633 nm missed the measured one by 4 percentage points in the median, but by 19 to 28 in copper, TiN and AuAl₂, and in an earlier test by 38 in VN."}, "notes": ["The spectrum is that of independent particles, without local fields or spin–orbit coupling. The free electrons' damping isn't calculated, but taken as 0.1 eV. The transitions between bands are smeared by 0.1 eV, and their lifetimes, which would smooth peaks and dips, are left out.", "A reflectance is a flat surface's at normal incidence, and the colour is that of its mirror reflection in daylight. They and ε are means over polarisations. The film is free-standing and has that mean ε, and the sunlight is AM1.5G. The sphere is far smaller than the wavelength, and a value for a range is a mean over photon energy.", "The lowest plasmon is taken as the first energy at which ε₁ rises through zero with an ε₂ under 2, or under 5 if that zero is sharp."], "structure": {"cell": {"a": 5.56, "c": 3.905}, "sites": [["Ti", "1a", 0, 0, 0], ["Pd", "1c", 0.5, 0.5, 0], ["Pt", "2f", 0, 0.5, 0], ["Pt", "4k", 0.2457, 0.2457, 0.5]], "relaxed_in": "r²SCAN", "starting_structure": "a calculated one from the Alexandria database"}, "values": {"unscreened_plasma_energy_of_free_electrons_eV": 5.42, "least_unscreened_plasma_energy_over_polarisations_eV": 5.12, "polarisation_of_plasmon_and_onset": "none, as they are those of the mean ε", "lowest_plasmon_eV": null, "interband_onset_eV": null, "reflectance_percent": {"450 nm": 72, "550 nm": 71, "633 nm": 72, "650 nm": 71}, "permittivity_at_633_nm": {"ε1": -15, "ε2": 47}, "interband_ε2": {"0.5 eV": 98, "0.75 eV": 82, "1 eV": 40, "1.25 eV": 33, "1.5 eV": 40, "2 eV": 44, "3 eV": 15, "5 eV": 5.6}, "plasmonic_quality_−ε1/ε2_at_633_nm": 0.32, "colour_CIELAB": {"L*": 88, "a*": 1, "b*": -1, "C*": 1}, "sunlight_absorbed_by_an_opaque_piece_percent": 30, "daylight_through_a_10_nm_film_percent": 10, "width_of_hyperbolic_range_eV": 0.0, "absorption_of_a_small_sphere_in_water_um2_per_um3": {"400 to 700 nm": 8.1, "700 to 1350 nm": 3.2}, "mean_interband_ε2_from_800_to_2500_nm": 56}, "ground_state": {"method": "r²SCAN", "program": "dft", "energy_above_hull_meV_per_atom": 1, "magnetic_order": "none"}, "notes_on_the_results": {"notes": ["The free electrons' plasma energy is 5.42 eV (5.6 across c and 5.1 along c). The mean ε₁ first rises through zero at 1.29 eV, but with an ε₂ of 36 that is too damped to count as a plasmon. The mean ε has no plasmon up to 24 eV.", "Up to 8 eV, the mean ε₂ of the transitions between bands has a local peak of 55 at 1.8 eV. It is already over 1 at 0.3 eV, the lowest energy that is looked at, so no onset is given.", "At 633 nm, depending on the polarisation, it reflects 71% across c and 74% along c, a contrast of 3 points.", "The absorption of a small sphere of it in water has no strong, clear peak between 0.5 and 5 eV, but rises to 89 μm² per μm³ by 5 eV. The sphere's plasmon needs ε₁ near −3.5 and a small ε₂.", "From 1.24 eV to 1.35 eV, ε₁ is negative for one polarisation and positive for another, and that is the widest of several such stretches. But to count as hyperbolic it has to be larger in size than ε₂ in both, and no such range is 0.05 eV wide. Within that stretch it comes nearest at 1.27 eV, where ε is −3.6 + 36i across c and 2.9 + 32i along c."]}, "run_times": {"this_property": ["r²SCAN single point with independent-particle optics (8 atoms, 504 k-points, 78 empty bands, k·p interpolation between the k-points): 30 min on 4 vCPUs (AMD EPYC)."]}}